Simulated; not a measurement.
{"subject": "Segregation of C to the coincidence interface of Mo(110) with bcc Ta(110)", "series": ["Guests at the coincidence interface of Mo(110) with bcc Ta(110), in which the guest changes", "C at the interfaces of Mo (bcc), in which the other material or the faces that meet changes"], "method": "Plane-wave PAW r²SCAN, at a cutoff of 450 eV, with no spin–orbit coupling, zero-point energy or entropy. The periodic cell has 87 sites and one guest for every 0.63 nm² of the interface, 8.2 Å from its images. Its size is fixed, and its second interface, whose atoms are held, is 13.6 Å away across the Mo. The learned potential PET-MAD proposed forms at the interface from 86 starts. r²SCAN relaxed 7 of those forms, mostly the likeliest to be lowest. The perfect crystal, in a cell of 128 sites, was searched likewise. The starts had the guest both on sites and in holes, and an atom that it replaces goes to the perfect crystal. The interface has more symmetry than the whole cell, so some of the forms that were relaxed may be near copies. Only the lowest of any that match is listed. A guest beside a vacancy wasn't tried, and a large one may lie lower there. Nor was it tried on the sites of the Ta or inside that, where it may lie lower. Relaxations ran to 0.015 eV/Å, looser than the program's default, on 6 k-points with a Gaussian smearing of 0.25 eV. Each energy is a single point on 38 k-points, at a smearing of 0.15 eV, with a search for lower electronic states, extrapolated to no smearing. In those the program solves a few k-points and interpolates to the rest, which isn't its default, and the search's trials take a coarser mesh. The other cells' meshes are about as dense. The other methods are such single points on r²SCAN's lowest structures, scaled to their own volume of Mo: PBEsol (390 eV, lengths × 0.9932) and RPBE (390 eV, lengths × 1.008). Neighbours are an element's atoms up to 1.25 times as far as its nearest. A segregation energy is a form's energy less that of the guest's lowest form in the perfect crystal, so a negative one means that the interface binds it. Whether the guest would dissolve or precipitate isn't tested.", "known_errors": "In our tests on 6 cases at interfaces, twice the area moved the lowest segregation energy by 0.04 eV on average (8% of the mean size, and at most 0.11 eV), and the change in the work of separation by 0.07 eV on average (8% of the mean size, and at most 0.18 eV). Harder searches on other potentials found a form over 0.05 eV lower, in the bulk or at the interface, in none of 20 random cases, and on the faces in 4 of 20. None of those tests had a compound wire or SiO2. ", "lab_check": "Too few measurements could be compared to pass or fail our segregation energies at interfaces. Against the only one, a loosely measured enthalpy at Al's interface with Al₂O₃, r²SCAN bound the guest too weakly, by 57% of the measured size.", "clean_interface": {"method": "r²SCAN", "surface_cells_of_wire_and_partner": [9, 8], "angle_between_their_shortest_lattice_vectors_deg": 19.5, "wire_strain_percent": 0, "partner_principal_strains_percent": [1.1, 1.1], "wire_thickness_A": 13.6, "partner_thickness_A": 9.3, "wire_atoms_in_a_full_layer": 9, "wire_atoms_added_at_the_interface": 1, "wires_outer_layers": [{"atoms": 1, "spacing_from_the_partners_first_layer_A": 0.08}, {"atoms": 9, "spacing_from_the_partners_first_layer_A": 2.32}], "pairs_across_the_interface": {"Mo-Ta": {"shortest_A": 2.66, "within_3.89_A": {"pairs_per_nm2": 64.9, "mean_A": 3.0}}}, "work_of_separation_J_m2": 5.29, "parted_face": "The faces keep the interface's own arrangement or number of atoms, so they aren't both perfect.", "work_of_adhesion_against_a_perfect_face_J_m2": 5.01, "work_of_parting_one_layer_within_the_wire_J_m2": 6.02, "found_by": "learned potentials' searches over translations and the number of the wire's atoms, with the lowest forms relaxed in r²SCAN. The orientation and termination were chosen, and the interface was kept sharp."}, "doubts": ["Some of these results are doubtful; see the notes after them."], "in_the_perfect_crystal": [{"form": "interstitial", "r²SCAN": {"nearest_site_of_the_clean_cell_A": 1.58, "guest_to_neighbours_A": {"Mo": [1.94, 1.94, 2.18, 2.18, 2.18, 2.18]}, "guest_Voronoi_volume_A3": 9.2, "largest_move_of_the_host_A": 0.37, "guest_Bader_charge_e": -1.55}}, {"form": "in place of Mo", "r²SCAN": {"site_without_the_guest": {"neighbours": "14 Mo at a mean 2.91 Å", "Voronoi_volume_A3": 15.6}, "guest_off_that_site_A": 1.31, "guest_to_neighbours_A": {"Mo": [2.12, 2.12, 2.12, 2.12, 2.12]}, "guest_Voronoi_volume_A3": 13.0, "largest_move_of_the_host_A": 0.28, "guest_Bader_charge_e": -1.35, "above_the_lowest_eV": 1.39}}], "at_the_interface": [{"form": "interstitial, 1.1 Å from the plane, towards the Ta", "r²SCAN": {"nearest_site_of_the_clean_cell_A": 1.62, "guest_to_neighbours_A": {"Ta": [2.0, 2.01, 2.09, 2.09, 2.33], "Mo": [2.31]}, "guest_Voronoi_volume_A3": 9.8, "largest_move_of_the_host_A": 0.41, "guest_Bader_charge_e": -1.92, "segregation_energy_eV": -1.41}}, {"form": "interstitial, on the plane", "r²SCAN": {"nearest_site_of_the_clean_cell_A": 1.58, "guest_to_neighbours_A": {"Mo": [1.99, 2.15, 2.17], "Ta": [2.03, 2.17, 2.21]}, "guest_Voronoi_volume_A3": 9.5, "largest_move_of_the_host_A": 0.47, "guest_Bader_charge_e": -1.77, "segregation_energy_eV": -1.22}}, {"form": "interstitial, 1.2 Å from the plane, towards the Ta", "r²SCAN": {"nearest_site_of_the_clean_cell_A": 1.56, "guest_to_neighbours_A": {"Ta": [1.99, 2.01, 2.09, 2.09, 2.32], "Mo": [2.34]}, "guest_Voronoi_volume_A3": 9.8, "largest_move_of_the_host_A": 0.44, "guest_Bader_charge_e": -1.92, "segregation_energy_eV": -1.2}}, {"form": "interstitial, on the plane", "r²SCAN": {"nearest_site_of_the_clean_cell_A": 1.59, "guest_to_neighbours_A": {"Mo": [1.99, 2.13, 2.16], "Ta": [2.03, 2.17, 2.21]}, "guest_Voronoi_volume_A3": 9.5, "largest_move_of_the_host_A": 0.45, "guest_Bader_charge_e": -1.76, "segregation_energy_eV": -1.14}}], "lowest_form": {"segregation_energy_eV": {"r²SCAN": -1.41, "PBEsol": -1.13, "RPBE": -1.15}, "agreement": "The methods agree on the sign. In r²SCAN, PBEsol and RPBE the interface binds the guest. They span 0.28 eV, or 20% of the largest."}, "cohesion": {"method": "The cell is parted between its two materials by 13 Å of vacuum, with a dipole correction, and relaxed. The change in the work of separation is the guest's energy on the faces less that in its lowest form at the interface (Rice and Wang's measure), so a positive one strengthens it and a negative one embrittles it. This is ideal brittle parting, with no plasticity, and it matters only as far as the guest gathers there. r²SCAN relaxed 3 of the potential's forms on the faces. Places that would also send a loosely bound Mo atom of the face to the perfect crystal aren't counted. The two materials stay joined at the cell's second interface.", "lab_check": "This sort missed its lab check, of the sign of a guest's effect on adhesion. With the guest in the lowest form that counted on either face, r²SCAN (in some cases r²SCAN+rVV10) had the right sign in 12 of 13 cases where it lowers a measured adhesion, and in 6 of 11 where it raises one (3 of 11 before we found values on oxides' faces unsound, and stopped counting them). With the guest kept on the wire's face those were 9 of 13 and 9 of 11. Most of the measurements are loose, and a bare face can be far more reactive than a real one.", "with_the_guest_on_the_face_of_the_wire": {"form": "added, 0.4 Å beneath the outermost plane of the face of Mo, which is only of adatoms, though open to the vacuum", "r²SCAN": {"guest_to_neighbours_A": {"Mo": [2.03, 2.05, 2.13, 2.19]}, "largest_move_of_the_host_A": 0.29, "guest_Bader_charge_e": -1.25, "change_in_work_function_eV": 0.03, "segregation_energy_eV": -1.77}, "change_in_work_of_separation_eV_per_guest": {"r²SCAN": -0.36, "PBEsol": -0.53, "RPBE": -0.47}, "at_this_coverage": {"r²SCAN": {"J_m2": -0.09, "percent_of_the_clean_work": -1.7}}, "agreement": "The methods agree on the sign. In r²SCAN, PBEsol and RPBE it lowers the work of this parting, which isn't the easiest. They span 0.17 eV, or 32% of the largest."}, "with_the_guest_on_the_face_of_the_other_material": {"form": "added, 0.3 Å beyond the outermost plane of the face of Ta", "r²SCAN": {"guest_to_neighbours_A": {"Ta": [2.06, 2.06, 2.21, 2.21, 2.48]}, "largest_move_of_the_host_A": 0.38, "guest_Bader_charge_e": -1.84, "change_in_work_function_eV": -0.06, "segregation_energy_eV": -2.9}, "change_in_work_of_separation_eV_per_guest": {"r²SCAN": -1.49, "PBEsol": -1.38, "RPBE": -1.4}, "at_this_coverage": {"r²SCAN": {"J_m2": -0.38, "percent_of_the_clean_work": -7.1}}, "agreement": "The methods agree on the sign. In r²SCAN, PBEsol and RPBE it lowers the work of separation of the interface. They span 0.11 eV, or 7% of the largest."}}, "structure": {"about": "The lowest form at the interface, relaxed in r²SCAN, in Å, from the guest outwards. The interface is normal to z.", "cell": [[8.186, 0.0, 0.0], [-2.729, 7.718, 0.0], [-0.627, 1.257, 22.919]], "atoms": "C 0.00 0.00 0.00; Ta -1.20 -1.60 -0.02; Ta 1.17 1.63 0.01; Ta 1.73 -1.17 -0.07; Ta -1.69 1.23 -0.07; Mo 0.08 -0.02 -2.31; Ta -0.21 0.06 2.32; Mo -2.63 -0.05 -2.42; Mo -0.79 2.55 -2.41; Ta 2.44 1.03 2.45; Mo 0.99 -2.60 -2.41; Mo 2.82 -0.01 -2.42; Ta -0.36 -2.76 2.48; Ta -0.45 2.90 2.40; Ta -3.00 -0.71 2.36; Mo -1.72 -2.62 -2.46; Ta 2.48 -1.93 2.46; Mo 1.93 2.55 -2.46; Ta -3.16 2.13 2.36; Ta -4.37 1.13 -0.11; Ta -2.52 3.79 -0.06; Mo 4.43 -1.40 -0.11; Ta 2.86 -3.70 -0.11; Mo -0.80 -1.31 -4.63; Ta 1.02 -0.85 4.71; Mo 1.02 1.26 -4.63; Mo -3.50 2.51 -2.42; Mo -1.69 1.25 -4.62; Ta -1.73 1.07 4.67; Mo 3.72 -2.58 -2.40; Mo 1.92 -1.31 -4.61; Ta 0.97 2.02 4.69; Ta -1.71 -1.82 4.69; Mo -3.53 -1.31 -4.62; Ta 3.75 0.11 4.69; Mo 0.12 -3.89 -4.63; Ta -1.76 3.96 4.70; Ta -5.22 3.72 -0.18; Mo -4.42 1.25 -4.63; Mo -2.61 -3.89 -4.64; Ta 3.74 -2.80 4.69; Ta 4.96 -3.67 2.40; Mo 2.83 -3.89 -4.63; Mo 0.13 -0.04 -6.84; Ta -0.34 0.22 6.98; Ta -4.51 3.01 4.68; Mo -2.60 -0.03 -6.85; Mo -0.78 2.54 -6.84; Mo 1.04 -2.60 -6.85; Mo 2.85 -0.03 -6.85; Ta 2.33 1.08 7.01; Ta -0.39 -2.78 6.97; Mo -1.69 -2.61 -6.85; Mo 1.95 2.54 -6.85; Ta 2.42 -1.73 6.98; Ta -2.99 -0.94 6.96; Ta -0.52 3.10 6.96; Ta -3.18 1.94 6.98; Mo -3.51 2.54 -6.84; Mo 3.76 -2.60 -6.85; Ta 2.25 3.88 6.98; Mo -0.77 -1.32 -9.08; Mo 1.05 1.25 -9.08; Mo -1.68 1.25 -9.08; Mo 1.96 -1.32 -9.07; Mo 1.34 -0.11 9.38; Mo -1.44 -0.09 9.41; Mo 0.52 2.44 9.33; Mo -3.50 -1.32 -9.08; Mo 0.14 -3.90 -9.08; Mo -0.47 -2.64 9.56; Mo -2.21 2.51 9.41; Mo 2.28 -2.72 9.41; Mo 4.01 -0.03 9.33; Mo -4.41 1.25 -9.07; Mo -2.59 -3.90 -9.08; Mo -3.20 -2.58 9.41; Mo 2.87 -3.89 -9.08; Mo -4.98 2.53 9.38; Mo 0.16 -0.05 -11.29; Mo -2.58 -0.03 -11.29; Mo -0.72 2.50 -11.30; Mo 1.06 -2.61 -11.29; Mo 2.88 -0.04 -11.31; Mo -1.71 -2.58 -11.30; Mo 1.99 2.53 -11.29; Mo -3.49 2.53 -11.29; Mo 3.78 -2.61 -11.28"}, "notes_on_the_results": {"doubts": ["One added Mo atom has entered the first layer of Ta, so this interface isn't quite sharp, and further mixing wasn't tried."]}, "run_times": ["relaxations with the learned potential PET-MAD, which propose the guest's sites, 4 runs (87 to 128 atoms): 87 to 160 s each on 16 vCPUs (AMD EPYC, Intel Xeon).", "r²SCAN relaxation, 22 runs (86 to 129 atoms): 138 to 1,916 s each on 8 vCPUs (AMD EPYC, AMD EPYC 9755, Intel Xeon).", "r²SCAN single point, with a search for lower electronic states, in the DFT code, 3 runs (88 to 128 atoms): 340 to 3,751 s each on 16 vCPUs (AMD EPYC, Intel Xeon).", "r²SCAN single point, with a search for lower electronic states, in the DFT code, 2 runs (128 to 129 atoms): 32 to 37 s each on one H100.", "PBEsol stresses of the perfect crystal, for its lattice, in the DFT code (1 atoms): 5 s on 16 vCPUs (AMD EPYC).", "PBEsol single point, with a search for lower electronic states, in the DFT code, 2 runs (128 to 129 atoms): 23 to 30 s each on one H200.", "RPBE stresses of the perfect crystal, for its lattice, in the DFT code (1 atoms): 4 s on 16 vCPUs (AMD EPYC).", "RPBE single point, with a search for lower electronic states, in the DFT code, 2 runs (128 to 129 atoms): 21 to 22 s each on one H200.", "r²SCAN single point, with a search for lower electronic states, in the DFT code, 7 runs (87 to 88 atoms): 863 to 2,355 s each on 8 vCPUs (AMD EPYC, AMD EPYC 9755, Intel Xeon).", "PBEsol single point, with a search for lower electronic states, in the DFT code, 4 runs (87 to 88 atoms): 539 to 4,342 s each on 8 vCPUs (AMD EPYC, Intel Xeon).", "RPBE single point, with a search for lower electronic states, in the DFT code, 4 runs (87 to 88 atoms): 411 to 3,043 s each on 8 vCPUs (AMD EPYC, Intel Xeon).", "r²SCAN single point, with a search for lower electronic states, in the DFT code, in which at least one calculation stopped for want of memory, 3 runs (87 atoms): 122 to 2,020 s each on 8 vCPUs (AMD EPYC).", "r²SCAN single point, with a search for lower electronic states, in the DFT code (87 atoms): 54 s on one H200.", "PBEsol single point, with a search for lower electronic states, in the DFT code (88 atoms): 479 s on 16 vCPUs (Intel Xeon).", "RPBE single point, with a search for lower electronic states, in the DFT code (88 atoms): 563 s on 16 vCPUs (Intel Xeon)."]}